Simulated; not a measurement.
{"formula": "Mg2Ga5", "space_group": "I4/mmm", "property": "surface energy and work function", "of": {"face": "(1 0 0)", "terminations": ["MgGa, with MgGa at 0.84 Å beneath it as cut", "3 Ga, with MgGa at 1.72 Å beneath it as cut"]}, "method": {"name": "r²SCAN on a slab", "program": "dft", "known_error": "In our r²SCAN tests, work functions were 0.2 eV too low on average and up to 0.7 (37 faces of 16 crystals), and five elements' mean surface energies within 21% of measurement; compounds' are untested."}, "notes": ["The surface stress is rough: in our test on one face of a metal, it went from 0.8 to 1.9 N/m with the mesh and the thickness.", "The cut breaks 19.8 Mg–Ga (2.83 to 2.95 Å), 9.9 Ga–Ga (2.62 to 2.68 Å) and 3.3 Mg–Mg (3.44 Å) bonds per nm², for the two new faces together.", "The slab's two sides differ, so its energy and stress are their means, and any pair of numbers is in the order of the terminations.", "The slab is bare and stoichiometric. A learned potential (PET-OMat) chose its cut and starting positions, from which r²SCAN relaxed it, with its middle held. A reconstruction may have been missed, and no other thickness was tried."], "structure": {"cell": {"a": 8.568, "c": 7.067}, "sites": [["Mg", "8h", 0.2008, 0.2008, 0], ["Ga", "4e", 0, 0, 0.2055], ["Ga", "16n", 0, 0.2985, 0.3181]], "relaxed_in": "r²SCAN", "starting_structure": "a calculated one from the Materials Project", "slab": {"atoms": 42, "thickness_A": 12.9, "surface_cell": {"a": 7.07, "b": 8.57, "gamma": 90.0}}}, "values": {"mean_surface_energy_J_per_m2": 0.79, "work_function_eV": [3.84, 4.4], "mean_tensile_surface_stress_averaged_over_directions_N_per_m": 1.1, "outer_atoms_move_out_from_slab_middle_A": [{"Mg": 0.03, "Ga": -0.07}, {"Ga": {"least": -0.08, "greatest": 0.14}}]}, "ground_state": {"method": "r²SCAN", "program": "dft", "energy_above_hull_meV_per_atom": 0, "magnetic_order": "none"}, "notes_on_the_results": {"notes": ["Another cut of this face gives 0.84 J/m²."]}, "run_times": {"this_property": ["The learned potential PET-OMat, first guess at the structure, which DFT may not use (14 atoms): 14 s on 4 vCPUs (AMD EPYC).", "The learned potential PET-OMat, screening and relaxations of candidate slabs, 3 runs (at most 112 atoms): from 84 s (1 face) to 5.5 min (13 faces) on 16 vCPUs, summing to 8.3 min.", "r²SCAN relaxation in a fixed cell, 4 runs (cell with vacuum): from 22 s (28 atoms, 36 k-points, 4 steps) to 52 s (42 atoms, 30 k-points, 5 steps) on 16 vCPUs (AMD EPYC), summing to 2.5 min.", "r²SCAN single point, 7 runs: from 20 s (14 atoms, 768 k-points) to 63 s (42 atoms, 56 k-points, cell with vacuum) on 16 vCPUs (AMD EPYC), summing to 3.8 min.", "Together these used 3.9 vCPU-hours.", "These runs were for 4 cuts of its faces together."]}}